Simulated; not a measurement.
{"formula": "ZrPd8Sn2", "space_group": "C2/m", "property": "Mössbauer parameters", "of": {"nucleus": "119Sn"}, "method": {"name": "r²SCAN", "program": "dft", "known_error": "In our tests its isomer shifts missed 27 measured ones by 0.12 mm/s on average, and its splittings were typically a quarter off, and too large for tin(II)."}, "notes": ["The parameters are for atoms at rest. Velocities are for the γ ray of 23.87 keV. The splitting has the sign of eQVzz, for the excited level's tabulated quadrupole moment Q of −132 mb (Stone, IAEA, INDC(NDS)-0833, 2021).", "The isomer shift is against CaSnO₃ or SnO₂, from the density at the nucleus by a straight line that is fitted to the measured shifts of 27 sites. How well it ranks similar crystals hasn't been tested.", "Spin–orbit coupling is left out, which can move the gradients at and beside Sn. In our tests it moved some heavy elements' by next to nothing, and Bi's in Bi₂Se₃ by over half.", "Where the asymmetry is near 1, the signs and Vzz's axis say little."], "values": {"sites": {"Sn": {"isomer_shift_mm_per_s": 1.6, "quadrupole_splitting_mm_per_s": -0.91, "Vzz_1e21_V_per_m2": 9.88, "asymmetry": 0.82, "Vzz_axis": "at 79° to its shortest bond (to Pd)"}}}, "structure": {"cell": {"a": 14.43, "b": 4.102, "c": 6.538, "beta": 110.81}, "sites": [["Zr", "2a", 0, 0, 0], ["Pd", "4i", 0.0963, 0, 0.4523], ["Pd", "4i", 0.1757, 0, 0.9212], ["Pd", "4i", 0.3531, 0, 0.7949], ["Pd", "4i", 0.4642, 0, 0.2652], ["Sn", "4i", 0.2915, 0, 0.3374]], "relaxed_in": "r²SCAN", "starting_structure": "a calculated one from the Alexandria database"}, "ground_state": {"method": "r²SCAN", "program": "dft", "energy_above_hull_meV_per_atom": 68, "magnetic_order": "none"}, "notes_on_the_results": {"notes": ["By Löwdin's projections, Sn's valence shell holds 1.37 s and 2.68 p electrons, of which the p orbital along the axis of Vzz holds 0.83 electrons, and the two across it 0.92 each on average. These counts move charge from anions to cations, so they compare only between sites with like neighbours, and to about 0.03 electron. In our tests an imbalance of under 0.2 electron followed the gradient poorly. In a few test crystals an s electron was worth about +3.6 mm/s of shift, and a p electron −0.4."]}, "run_times": {"this_property": ["r²SCAN single point with electric field gradients, 2 runs (11 atoms): 15 s (512 k-points) and 41 s (1,152 k-points) on 16 vCPUs (Intel Xeon).", "r²SCAN single point (11 atoms, 512 k-points): 40 s on 16 vCPUs (Intel Xeon).", "Together these used 26 vCPU-minutes."]}}